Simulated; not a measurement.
{"formula": "Ba2NdCu3O6", "space_group": "P4/mmm", "property": "band gap", "method": {"name": "HSE06, without phonons or spin–orbit coupling", "program": "our DFT code", "known_error": "In our tests on nine magnetic oxides of copper, HSE06's gap was always wider than the measured one, by 1.4 eV on average."}, "notes": ["Whether the gap is direct is judged in the zone of the magnetic cell, which is twice as large as the crystal's primitive cell and folds its bands.", "Real 4f levels can lie within the gap, and absorb light below it.", "The remaining notes are on the crystal's structure and ground state.", "Nd is calculated as trivalent, with its 4f electrons held in the core, so their moment and levels are left out. Its PAW file is pslibrary's, regenerated with an added f projector that was set by agreement with VASP.", "Without a U, r²SCAN can turn an insulating oxide or halide with moments into a metal.", "r²SCAN can give a metal moments that are too large, or that the real one lacks, and can choose the wrong order."], "values": {"band_gap_eV": 2.22, "gap_type": "indirect", "least_direct_gap_eV": 2.8, "sizes_of_the_largest_moments_within_atomic_spheres_μB": {"Cu": 0.68}}, "structure": {"cell": {"a": 3.889, "c": 11.931}, "sites": [["Ba", "2g", 0, 0, 0.3091], ["Nd", "1a", 0, 0, 0], ["Cu", "1d", 0.5, 0.5, 0.5], ["Cu", "2h", 0.5, 0.5, 0.1441], ["O", "2h", 0.5, 0.5, 0.3495], ["O", "4i", 0, 0.5, 0.1288]], "relaxed_in": "r²SCAN", "starting_structure": "a calculated one from the Materials Project"}, "ground_state": {"method": "r²SCAN", "program": "our DFT code", "energy_above_hull_meV_per_atom": 0, "band_gap_eV": 0.0, "magnetic_order_without_4f_moments": "antiferromagnetic"}, "notes_on_the_results": {"notes": ["The structure was relaxed as a metal's, since r²SCAN leaves it no gap."]}, "run_times": {"this_property": ["Our DFT code, HSE06 single point with band energies, 2 runs (24 atoms, 75 k-points, bands at 5 k-points, spin-polarised): 23 to 28 min each on 32 vCPUs (AMD EPYC)."]}}